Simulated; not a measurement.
{"formula": "K2SrNpSe4", "space_group": "P2/m", "property": "effective masses", "method": {"name": "r²SCAN+rVV10 without spin–orbit coupling or phonons, as the bare bands' conductivity masses, averaged over each edge's carriers at 300 K", "program": "The DFT code and BoltzTraP2 26.3.1", "known_error": "We have no test on magnets or on bands as narrow as its electrons', whose masses depend strongly on the functional, and whose real carriers often hop as small polarons."}, "notes": ["A carrier's mass is the harmonic mean over directions.", "The distance to the next band is the least at one k-point, among the states within 0.1 eV of the edge.", "The moments are held in their order, which a real crystal may have lost at 300 K. Another order, even of nearly the same energy, can halve or double a heavy mass.", "Values are capped at 50 mₑ. A heavier mass is only rough, and the interpolation's noise can make it far too light.", "In reality an actinide's 5f bands are much changed by spin–orbit coupling and by correlation, which are left out, so the figures for any edge that is made of them are only a rough guide.", "The remaining notes are on the crystal's structure and ground state.", "A partly filled 5f shell has several states in r²SCAN, and a calculation can end in one that is up to 0.1 eV per atom above the lowest, with another gap and another ranking of the magnetic orders.", "The ground state's moments on neptunium are the spins alone, without the orbital moments that spin–orbit coupling brings. The real moments on neptunium, and their order, may be quite different, or they may vanish.", "r²SCAN puts the filled 5f levels of neptunium too high and the empty ones too low, so the real gap may be much wider than r²SCAN's.", "With spin–orbit coupling a gap in r²SCAN+rVV10 is usually too narrow, so it needn't be nearer the real one than the gap without.", "r²SCAN+rVV10 can choose the wrong magnetic order, or give one to a crystal that really has none."], "caution": "Some of these results are doubtful; see the notes after them.", "structure": {"cell": {"a": 7.542, "b": 4.331, "c": 7.915, "beta": 108.1}, "sites": [["K", "1a", 0, 0, 0], ["K", "1e", 0.5, 0.5, 0], ["Sr", "1f", 0, 0.5, 0.5], ["Np", "1g", 0.5, 0, 0.5], ["Se", "2m", 0.2643, 0, 0.7128], ["Se", "2n", 0.282, 0.5, 0.2909]], "relaxed_in": "r²SCAN+rVV10", "starting_structure": "a calculated one from the Alexandria database"}, "values": {"electron_mass_mₑ": 8.5, "electron_masses_by_direction_mₑ": {"along b": 3.1, "at 9° from a": 45, "at 9° from the normal to the ab plane": "over 50"}, "electron_density_of_states_mass_mₑ": 11, "effective_density_of_conduction_states_at_300_K_per_cm3": 9.3e+20, "distance_to_the_next_conduction_band_of_its_spin_eV": 0.0, "hole_mass_mₑ": 2.3, "hole_masses_by_direction_mₑ": {"along b": 0.97, "at 3° from the normal to the bc plane": 4.6, "at 3° from c": 12}, "hole_density_of_states_mass_mₑ": 2.8, "effective_density_of_valence_states_at_300_K_per_cm3": 1.2e+20, "distance_to_the_next_valence_band_of_its_spin_eV": 0.01}, "ground_state": {"method": "r²SCAN+rVV10", "program": "dft", "energy_above_hull_meV_per_atom": 9, "magnetic_order": "antiferromagnetic"}, "notes_on_the_results": {"notes": ["Electrons: 3.12 mₑ along b, 45.1 at 9° from a and 85 at 9° from the normal to the ab plane, with a harmonic mean of 8.45. Their density-of-states mass, with all bands and valleys, is 11.2 mₑ. At the edge's own wavevector, the next band of its spin lies 0.07 eV higher. Among the states within 0.1 eV of the edge, that vertical distance falls to zero.", "The gap of these bands, 1.27 eV, is well under HSE06's, 2.14, so their edges may be other states than the real ones, or have other shapes.", "The magnetic cell is twice as large as the crystal's primitive cell. That folds the bands, so the next band can be the same one, brought from another wavevector."]}, "run_times": {"this_property": ["r²SCAN+rVV10 single point with band energies, 5 runs (16 atoms, 72 k-points, spin-polarised): from 57 s (bands at 40 k-points) to 3.5 min (bands at 255 k-points) on 16 vCPUs, summing to 10 min.", "BoltzTraP2, band interpolation and Boltzmann transport (16 atoms, 18 bands, 534 irreducible k-points): 6 s on 4 vCPUs (Intel Xeon).", "Together these used 2.8 vCPU-hours."]}}